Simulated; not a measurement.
{"formula": "KLi6TaO6", "space_group": "R-3m", "property": "Seebeck coefficient against doping and temperature", "of": {"carriers": "electrons"}, "method": {"name": "Boltzmann equation at a constant relaxation time, on HSE06's bands with spin–orbit coupling, as our own script fitted them to its levels and r²SCAN's", "program": "The DFT code and BoltzTraP2 26.3.1", "known_error": "In our only tests with gaps over 1 eV in r²SCAN, on three oxides and TiCoSb, whose gaps reach 2.2 eV, it fell short of all 14 measured coefficients, typically by a third."}, "notes": ["BoltzTraP2 interpolated the bands from 83 k-points that symmetry leaves distinct, and misses further points near the edges by about 1 meV.", "Each mass is that of one parabolic band with as many electrons and the same conductivity or Seebeck coefficient.", "The values without an axis are for grains of all orientations side by side.", "While one sign of carrier conducts, the coefficient depends on how the relaxation time changes with energy, and not on its length. The second set of values has scattering in proportion to the density of states, which in doped crystals missed measurements by more, nearly always falling short, and sometimes had the wrong sign.", "Doping only moves the Fermi level in the static crystal's bands, which is crude at 10²¹ per cm³. Phonon drag and polarons are left out, and whether the crystal can be so doped or so heated isn't calculated.", "The remaining notes are on the crystal's structure and ground state.", "In a wide-gap oxide of Ti, V, Nb, Ta, Mo or W, the gap in r²SCAN is typically 0 to 15% below the measured edge of absorption, by our tests."], "caution": "Some of these results are doubtful; see the notes after them.", "structure": {"cell": {"a": 8.191, "c": 7.188}, "sites": [["K", "3a", 0, 0, 0], ["Li", "18g", 0.3441, 0, 0.5], ["Ta", "3b", 0, 0, 0.5], ["O", "18h", 0.1187, 0.8813, 0.6531]], "relaxed_in": "r²SCAN", "starting_structure": "a calculated one from the Materials Project"}, "values": {"net_doping_per_cm3": [1e+18, 1e+19, 1e+20, 1e+21], "seebeck_coefficient_microvolt_per_K": {"300 K": [-716, -518, -322, -138], "600 K": [-778, -579, -381, -182], "900 K": [-803, -604, -406, -204]}, "seebeck_coefficient_with_scattering_by_density_of_states_microvolt_per_K": {"300 K": [-645, -447, -252, -86], "600 K": [-734, -536, -338, -144], "900 K": [-774, -575, -377, -177]}, "seebeck_coefficient_by_axis_microvolt_per_K": {"a": {"300 K": [-713, -514, -318, -136], "600 K": [-778, -579, -381, -183], "900 K": [-803, -605, -406, -206]}, "c": {"300 K": [-723, -525, -328, -142], "600 K": [-778, -580, -381, -181], "900 K": [-801, -603, -404, -203]}}, "conductivity_over_relaxation_time_1e18_per_ohm_m_s": {"300 K": [0.0077, 0.077, 0.75, 6.3], "600 K": [0.0045, 0.045, 0.44, 3.9], "900 K": [0.0029, 0.028, 0.28, 2.5]}, "conductivity_over_relaxation_time_by_axis_1e18_per_ohm_m_s": {"a": {"300 K": [0.0072, 0.072, 0.7, 5.7], "600 K": [0.0041, 0.041, 0.4, 3.6], "900 K": [0.0026, 0.026, 0.26, 2.4]}, "c": {"300 K": [0.0087, 0.087, 0.85, 7.4], "600 K": [0.0052, 0.052, 0.51, 4.6], "900 K": [0.0033, 0.033, 0.33, 3.0]}}, "fermi_level_above_the_conduction_band_bottom_eV": {"300 K": [-0.15, -0.1, -0.04, 0.04], "600 K": [-0.38, -0.26, -0.14, -0.01], "900 K": [-0.62, -0.44, -0.26, -0.07]}, "conductivity_mass_in_electron_masses": {"300 K": [3.7, 3.7, 3.8, 4.5], "600 K": [6.3, 6.3, 6.4, 7.2], "900 K": [9.9, 9.9, 10, 11]}, "seebeck_mass_in_electron_masses": {"300 K": [5.6, 5.6, 5.6, 5.5], "600 K": [4.5, 4.5, 4.5, 4.1], "900 K": [3.7, 3.6, 3.6, 3.3]}, "highest_power_factor_over_relaxation_time_1e10_W_per_m_K2_s": {"300 K": 13, "600 K": 13, "900 K": 11}, "doping_at_that_power_factor_per_cm3": {"300 K": 6e+20, "600 K": 9e+20, "900 K": 1e+21}, "seebeck_coefficient_at_that_power_factor_microvolt_per_K": {"300 K": -176, "600 K": -195, "900 K": -204}, "gap_of_these_bands_eV": 6.11}, "ground_state": {"method": "r²SCAN", "program": "dft", "energy_above_hull_meV_per_atom": 0, "magnetic_order": "none"}, "notes_on_the_results": {"notes": ["The bands are r²SCAN's, corrected by a fit to HSE06's own levels at 43 k-points. Near the edges the fit misses a point that is left out of it by about 2 meV, on average.", "The bands have a gap of 6.11 eV, against a gap of 4.96 eV in r²SCAN with spin–orbit coupling.", "Within 0.3 eV of their bottom, the conduction bands have minima at the zone-boundary point k = (0.5, 0.5, 0) (3 valleys) and at Γ (one valley, 0.26 eV higher). Here k is in the reciprocal axes of the conventional cell. Valleys with a barrier of under 15 meV between them count as one.", "The highest power factor is sought among the dopings of 10¹⁷ to 10²¹ per cm³ that give the coefficient the carriers' own sign, and leave the Fermi level within 0.5 eV of the gap. At 900 K it is still rising at one of those limits."]}, "run_times": {"this_property": ["r²SCAN+SOC single point with band energies, 4 runs (14 atoms, 80 k-points): from 6 s (bands at 12 k-points) to 14 s (bands at 44 k-points) on 16 vCPUs (AMD EPYC), summing to 43 s.", "Gaussian-process model of a hybrid's correction to the bands, 3 runs: 1 to 2 s each on 4 vCPUs (Intel Xeon), summing to 5 s.", "HSE06+SOC single point with band energies, 2 runs (14 atoms, 54 k-points, light settings): 69 s (bands at 13 k-points) and 90 s (bands at 18 k-points) on 16 vCPUs (AMD EPYC).", "BoltzTraP2, band interpolation and Boltzmann transport (14 atoms, 12 bands, 83 irreducible k-points): 7 s on 4 vCPUs (Intel Xeon).", "BoltzTraP2, band interpolation and search for valleys (14 atoms, 12 bands, 83 irreducible k-points): 2 s on 4 vCPUs (Intel Xeon).", "Together these used 55 vCPU-minutes."]}}